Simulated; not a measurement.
{"formula": "InGaP2", "space_group": "I-42d", "property": "refractive index and optical absorption", "method": {"name": "r²SCAN by independent particles, moved to HSE06's gap, without excitons, local fields, phonons or spin–orbit coupling", "program": "dft", "known_error": "In our tests on 54 crystals with direct gaps over 1.2 eV, it missed the refractive index measured below the gap by 3% on average, while Abbe numbers were about a quarter too high, and absorption near the edge was often only half the measured."}, "notes": ["The onsets share the error of HSE06's gap. In our tests on 150 semiconductors to which it gave 1 to 4 eV, HSE06 missed the measured gap by 0.3 eV on average, and was up to about 1 eV too narrow in ionic ones.", "The remaining notes are on the crystal's structure and ground state.", "The gap in r²SCAN is typically 20 to 30% too narrow, by our tests."], "caution": "Some of these results are doubtful; see the notes after them.", "structure": {"cell": {"a": 5.691, "c": 11.277}, "sites": [["In", "4a", 0, 0, 0], ["Ga", "4b", 0, 0, 0.5], ["P", "8d", 0.2771, 0.25, 0.125]], "relaxed_in": "r²SCAN", "starting_structure": "a calculated one from the Alexandria database"}, "values": {"refractive_index_at_long_wavelengths": 3.01, "electronic_permittivity": 9.08, "refractive_index_at_589_nm": 3.44, "refractive_index_at_589_nm_by_polarisation": {"across c": 3.44, "along c": 3.43}, "birefringence_at_long_wavelengths": 0.021, "birefringence_at_589_nm": 0.02, "abbe_number": null, "onset_of_direct_absorption_at_1_per_μm_eV": 2.02, "onset_above_band_gap_eV": 0.05, "onset_of_direct_absorption_at_10_per_μm_eV": 3.05, "direct_absorption_at_589_nm_per_μm": 1.8, "efficiency_of_an_ideal_solar_cell_0.5_μm_thick_by_direct_absorption_percent": 21.2}, "ground_state": {"method": "r²SCAN", "program": "dft", "energy_above_hull_meV_per_atom": 12, "magnetic_order": "none"}, "notes_on_the_results": {"notes": ["Every transition is moved up by 0.38 eV, which makes the least direct gap 1.97 eV, as in HSE06. That is also its band gap.", "The transition across r²SCAN's least direct gap, at Γ, is allowed: its Kane energy 2|p|²/m is 15 eV, as a mean over polarisations. That is summed over the 3 transitions within about 0.03 eV of the lowest.", "The polarisations' onsets lie close together: their spread, from where one reaches 1 per μm to where all do, is 0.02 eV.", "Up to 9 eV, the mean ε₂, smoothed, has a peak of 24 at 5.1 eV.", "Light of 589 nm lies above the direct gap, so the index there is the real part of a complex one, which we haven't tested and which can change fast with the wavelength. The mean index rises by 0.2778 from 656 to 486 nm, for an Abbe number of 8.8, which doesn't count, since the crystal absorbs at or near those wavelengths.", "Sunlight (AM1.5G) offers 15.3 mA/cm² above the band gap of 1.97 eV, of which a film 500 nm thick on a mirror, with no reflection at its front, absorbs 13.8. With only the radiative loss of a perfect absorber with that gap, a film's efficiency would be 21.2%.", "The remaining notes are on the crystal's structure and ground state.", "Learned potentials relaxed some other structures of this formula and put them higher, and DFT didn't calculate them, so one may still be lower."]}, "run_times": {"this_property": ["HSE06 single point with band energies (8 atoms, 75 k-points, bands at 3 k-points): 27 s on 16 vCPUs (AMD EPYC).", "r²SCAN single point with independent-particle optics, 2 runs (8 atoms, 5×5×5 k-mesh): 7 s (1 k-point for the optics, 15 empty bands) and 1.8 min (35 empty bands) on 4 vCPUs.", "Together these used 15 vCPU-minutes."]}}